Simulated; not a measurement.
{"formula": "Nb2CuGa", "space_group": "P4/mmm", "property": "Bader charges", "method": {"name": "r²SCAN, with Bader's analysis of the density", "program": "our DFT code", "known_error": "In our tests on over 100 crystals, our DFT code's and VASP's mean charges of an element differed by 0.01 e in the median, and by about 0.3 e at most, in perchlorates, where our DFT code's match a calculation with all the electrons."}, "notes": ["A Bader charge is not an oxidation state: in a salt it's usually smaller, and in an alloy it also counts how the atoms share the space.", "Our own script averages the atoms' charges, and gives any maximum of the density on a bond between two like atoms of a non-metal or metalloid to those atoms.", "Electrons between the atoms, as in an electride, count as an atom's unless the density has a maximum there."], "structure": {"cell": {"a": 3.987, "c": 3.916}, "sites": [["Nb", "2e", 0, 0.5, 0.5], ["Cu", "1a", 0, 0, 0], ["Ga", "1c", 0.5, 0.5, 0]], "relaxed_in": "r²SCAN", "starting_structure": "a calculated one from the Alexandria database"}, "values": {"mean_charges_e": {"Nb": 0.66, "Cu": -0.69, "Ga": -0.63}, "mean_basin_volumes_Å3": {"Nb": 15.5, "Cu": 14.8, "Ga": 16.5}}, "ground_state": {"method": "r²SCAN", "program": "our DFT code", "energy_above_hull_meV_per_atom": 106, "magnetic_order": "none"}, "run_times": {"this_property": ["Our DFT code, r²SCAN single point with Bader charges (4 atoms, 3,380 k-points): 22 s on 4 vCPUs (Intel Xeon)."]}}